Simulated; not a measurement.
{"formula": "Bi3S4", "space_group": "C2/m", "property": "surface energy and work function", "of": {"face": "(4 0 -1)", "termination": "half a plane of Bi, with S at 0.22 Å beneath it as cut"}, "method": {"name": "r²SCAN+rVV10 on a slab", "program": "dft", "known_error": "In our r²SCAN tests, work functions were 0.2 eV too low on average and up to 0.7 (37 faces of 16 crystals), and five elements' mean surface energies within 21% of measurement; compounds' are untested."}, "notes": ["The surface stress is rough: in our test on one face of a metal, it went from 0.8 to 1.9 N/m with the mesh and the thickness.", "The cut leaves half of one plane on each side, and a face that ends in a whole plane can have very different values.", "The cut breaks 9.5 Bi–S (2.80 to 3.04 Å) bonds per nm², for the two new faces together.", "The slab is bare and stoichiometric. A learned potential (PET-OMat) chose its cut and starting positions, from which r²SCAN+rVV10 relaxed it, with its middle held. A reconstruction may have been missed, and no other thickness was tried.", "The values leave out spin–orbit coupling."], "caution": "Some of these results are doubtful; see the notes after them.", "structure": {"cell": {"a": 14.834, "b": 3.961, "c": 7.173, "beta": 113.12}, "sites": [["Bi", "2a", 0, 0, 0], ["Bi", "4i", 0.2736, 0, 0.2846], ["S", "4i", 0.1274, 0, 0.4507], ["S", "4i", 0.3691, 0, 0.0125]], "relaxed_in": "r²SCAN+rVV10", "starting_structure": "a calculated one from the Alexandria database", "slab": {"atoms": 56, "thickness_A": 14.7, "surface_cell": {"a": 3.96, "b": 26.63, "gamma": 90.0}}}, "values": {"surface_energy_J_per_m2": 0.16, "work_function_eV": 4.22, "tensile_surface_stress_averaged_over_directions_N_per_m": 0.6, "outer_atoms_move_out_from_slab_middle_A": {"Bi": -0.73}}, "ground_state": {"method": "r²SCAN+rVV10", "program": "dft", "energy_above_hull_meV_per_atom": 141, "magnetic_order": "none"}, "notes_on_the_results": {"notes": ["Relaxing moves S atoms by up to 1.9 Å, so the values are of a face that has rearranged, and may no longer end as it was cut.", "The atoms of so soft a crystal can stay where the learned potential left them, with forces under the limit, so the outer atoms' moves are unsure.", "Another cut of this face gives 0.15 J/m², as the mean of its two sides.", "The remaining notes are on the crystal's structure and ground state.", "Another structure of this formula, one built by analogy with a form of Bi₃Se₄, in space group R-3m, lies 28 meV per atom below the crystal.", "Spin–orbit coupling takes the ground state's density of states at the Fermi level from 0.29 to 0.42 per eV per atom."]}, "run_times": {"this_property": ["The learned potential PET-OMat, first guess at the structure, which DFT may not use (7 atoms): 10 s on 4 vCPUs (Intel Xeon).", "The learned potential PET-OMat, screening and relaxations of candidate slabs, 3 runs (at most 112 atoms): from 33 s (1 face) to 2.9 min (15 faces) on 16 vCPUs, summing to 4.7 min.", "r²SCAN+rVV10 relaxation in a fixed cell, 6 runs (cell with vacuum): from 25 s (21 atoms, 50 k-points, 7 steps) to 4.2 min (56 atoms, 20 k-points, 8 steps) on 16 vCPUs, summing to 8.6 min.", "r²SCAN+rVV10 single point, 11 runs: from 15 s (7 atoms, 1,078 k-points) to 2.9 min (56 atoms, 42 k-points, cell with vacuum) on 16 vCPUs, summing to 11 min.", "r²SCAN+rVV10 single point with band energies (28 atoms, 56 k-points, bands at 20 k-points, cell with vacuum): 2.1 min on 16 vCPUs (Intel Xeon).", "Together these used 7.0 vCPU-hours.", "These runs were for 6 cuts of its faces together."]}}